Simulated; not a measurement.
{"material": "amorphous SiO₂/largely crystalline HfO₂ with an oxide layer of 75% Ga and 25% Sc", "family": "dipole layers between amorphous silica and largely crystalline hafnia", "design": {"dopant": "Sc", "codopant": "Ga", "share": 75}, "added_cations_1e14_per_cm2": {"Ga": 5.44, "Sc": 1.81}, "method": "Learned potentials made this structure. NEP89 quenched the two films, and PET-MAD relaxed them, and then, with every mass set to 25 u, melted the middle of the stack at 5000 K, held it at 3200 K for 4.5 ps, cooled it to 1400 K in 9 ps and then to 100 K, and relaxed it. r²SCAN at 500 eV (PAW, Γ point, dipole correction) then relaxed it for up to 12 steps, towards 0.12 eV/Å. Atoms tagged 0 stayed where the potentials put them, and those tagged 2 moved as one body. The undoped stacks' and crystalline oxides' values were calculated beforehand in the DFT code, with the same PAW files. A threshold shift is the vacuum step of a blank, which is the same stack with a layer of HfO₂, less this stack's.", "check_against_measurements": "This method missed its check: for six elements, differences between mean shifts were 0.32 V off, where 0.25 was allowed and predicting no change gives 0.44. That supports a large change's direction, and not its size. The other quantities are unchecked. No measured shift was compared for Ga. Measured with Sc alone, in other stacks: −0.05 V for a whole film of its oxide, with fixed charge taken out (Adachi et al., ECS Transactions 11(4), 157, 2007).", "limits": "There is no silicon channel, gate metal or fixed charge, and the layer was put at the interface by hand. The potentials have no explicit long-range electrostatics. PET-MAD's energies favour large dipoles more than r²SCAN's do, so it probably exaggerates differences between layers. The slab's free faces can set its gap. The melt's height is fixed by an assumed volume for each oxide, which the added thickness mostly repeats.", "note": "This is one small glass. Its step scatters from glass to glass by 0.6 to 1.2 V, depending on the layer, so only the mean of many is a prediction. A state's shares are as the DFT code divides it among the atoms, and another division would give other shares.", "zero_of_the_shifts": "The blank only adds HfO₂ to HfO₂, which should shift nothing, yet its vacuum step lies 0.26 ± 0.05 V from that of the stack with no layer, for an unknown cause. So the zero of these shifts is unsure by about that much, and those from the blank were mostly more negative than the measured ones.", "threshold_shift_of_all_cells_V": {"mean": 0.043, "standard_error": 0.068, "cells": 127, "mean_from_the_stack_with_no_layer": 0.308}, "r2SCAN": {"vacuum_step_hafnia_less_silica_eV": -1.504, "slab_gap_eV": 3.965, "highest_filled_state_shares": {"Si": 0.0, "O": 0.94, "Hf": 0.01, "Sc": 0.0, "Ga": 0.05}, "lowest_empty_state_shares": {"Si": 0.01, "O": 0.49, "Hf": 0.13, "Sc": 0.09, "Ga": 0.29}, "threshold_shift_V": -0.328, "largest_force_left_eV_per_angstrom": 0.097, "dopants": {"Ga": {"effective_coordination_number": 4.01, "oxygen_bond_angstrom": 1.872, "share_of_its_oxygens_on_Si": 0.27, "share_of_its_oxygens_on_Hf": 0.68}, "Sc": {"effective_coordination_number": 4.45, "oxygen_bond_angstrom": 2.091, "share_of_its_oxygens_on_Si": 0.18, "share_of_its_oxygens_on_Hf": 0.64}}, "Si_O_Si_bridges": 43, "oxygens_on_one_Si": 10, "O_O_bonds": 0}, "structure_from_the_learned_potentials": {"cell_angstrom": [10.5, 10.5, 29.0], "elements": "Si O O O O Si O Si O O O O O O O O Si O O O O Si Si O Si Si Si Si O O O O O O O O O Si O O O Si Si O O O Si O Si Si Si Si O O Si O O O O O O O Si Si O O Si Si O Si O O Hf O O O Hf O O Hf O Hf Hf Hf O O O Hf Hf Hf O O O O O O O O O O O Hf O Hf Hf O O O Hf Hf O Hf O Hf O O O O O Hf Hf O O O O O Hf O O O O Hf Hf O Hf O O O O O O O Hf Hf O Sc O Sc Ga O O O Ga O Ga O O Ga Ga Ga O O O O", "tags": "11111001100110100000000001110111011111111100100110011011011010110000000121211111112121121212121212212222112111111121222221222111221221112222122211111111111111111111", "positions_angstrom": [[2.912, 0.574, 11.217], [2.62, 7.458, 11.297], [1.704, 0.992, 17.069], [9.8, 7.168, 12.132], [4.249, 0.274, 10.431], [8.188, 0.898, 6.94], [1.486, 5.811, 5.291], [4.047, 3.525, 11.695], [7.99, 1.575, 13.975], [5.612, 6.841, 7.287], [10.018, 4.666, 8.55], [8.133, 3.541, 10.438], [2.955, 7.862, 13.893], [2.063, 1.444, 7.911], [8.748, 8.996, 10.53], [3.98, 1.221, 5.962], [5.26, 0.381, 6.533], [0.76, 6.857, 7.606], [5.217, 0.581, 8.133], [10.128, 4.132, 6.044], [8.543, 2.496, 7.266], [6.962, 6.324, 8.086], [1.515, 7.2, 6.2], [6.756, 0.891, 6.128], [4.861, 9.972, 9.242], [2.216, 5.9, 11.175], [9.459, 2.491, 10.618], [9.109, 0.811, 13.069], [9.312, 0.175, 5.965], [3.312, 4.758, 10.912], [6.627, 5.564, 11.894], [1.387, 5.54, 12.546], [3.102, 7.544, 6.414], [9.192, 9.692, 13.053], [3.104, 2.136, 11.669], [1.564, 3.091, 14.616], [6.256, 9.384, 9.841], [7.607, 2.668, 15.129], [1.655, 0.232, 10.236], [10.231, 1.7, 9.351], [6.522, 5.411, 9.37], [3.398, 8.313, 12.439], [1.259, 4.335, 6.004], [4.125, 8.691, 8.548], [1.266, 5.848, 9.913], [7.865, 5.227, 7.22], [2.407, 1.551, 6.28], [7.406, 7.951, 12.662], [6.172, 6.914, 12.687], [0.943, 5.465, 8.427], [9.067, 4.085, 7.299], [7.738, 9.156, 9.262], [5.51, 3.403, 10.963], [0.387, 9.993, 7.83], [8.799, 8.468, 12.059], [6.664, 1.856, 16.241], [1.448, 0.438, 5.584], [8.854, 1.289, 11.545], [4.152, 4.022, 13.208], [7.754, 7.709, 8.519], [0.095, 3.264, 11.475], [8.077, 10.421, 8.285], [6.752, 4.446, 10.67], [0.002, 6.148, 13.162], [0.643, 8.482, 5.647], [5.111, 9.277, 6.208], [0.287, 9.986, 6.207], [4.492, 8.036, 7.092], [2.027, 2.975, 5.547], [0.948, 0.635, 8.831], [1.867, 4.512, 7.507], [8.927, 3.265, 15.892], [8.501, 9.69, 22.171], [8.92, 4.979, 17.91], [4.621, 9.683, 23.657], [8.95, 2.704, 19.821], [9.964, 0.768, 19.518], [0.834, 6.074, 16.761], [7.044, 9.398, 16.041], [2.142, 5.876, 18.338], [2.925, 9.908, 12.367], [7.301, 6.41, 18.224], [0.667, 0.928, 23.268], [4.654, 7.872, 19.519], [7.386, 0.941, 21.888], [8.635, 6.227, 20.057], [0.242, 6.895, 14.564], [5.918, 0.936, 23.281], [9.583, 5.243, 15.951], [3.258, 6.174, 22.177], [3.868, 9.702, 19.937], [1.812, 9.676, 23.695], [5.924, 6.112, 19.707], [4.621, 6.178, 23.658], [3.404, 6.239, 19.99], [1.813, 6.173, 23.696], [1.157, 1.707, 19.59], [7.066, 6.19, 23.709], [1.816, 2.675, 23.694], [7.997, 6.359, 15.965], [4.671, 4.433, 21.693], [0.669, 7.926, 23.272], [4.667, 0.931, 21.696], [0.668, 4.426, 23.271], [2.369, 2.505, 18.34], [8.814, 9.652, 20.141], [4.624, 2.685, 23.65], [5.67, 6.806, 16.909], [5.488, 5.017, 15.849], [9.89, 7.97, 19.581], [3.58, 2.646, 20.054], [4.968, 1.001, 19.617], [3.502, 4.384, 18.15], [9.933, 4.561, 19.561], [9.914, 0.94, 21.684], [8.892, 0.72, 17.854], [9.918, 7.935, 21.688], [4.671, 7.926, 21.699], [9.871, 9.69, 23.642], [5.918, 4.436, 23.283], [8.504, 6.189, 22.177], [6.151, 2.736, 19.704], [7.389, 7.938, 21.891], [7.067, 2.687, 23.703], [7.064, 9.687, 23.7], [6.295, 4.434, 17.693], [4.991, 4.35, 19.51], [3.359, 5.701, 15.525], [2.14, 0.926, 21.88], [9.872, 6.184, 23.65], [1.01, 4.063, 18.422], [8.502, 2.69, 22.172], [3.257, 9.677, 22.178], [3.68, 0.762, 14.971], [2.014, 7.337, 15.512], [2.786, 7.862, 17.712], [9.916, 4.438, 21.687], [2.144, 7.925, 21.887], [7.388, 4.443, 21.892], [2.14, 4.426, 21.882], [4.146, 1.413, 17.84], [9.874, 2.686, 23.644], [5.92, 7.933, 23.286], [3.256, 2.678, 22.173], [0.662, 6.334, 19.61], [1.79, 0.767, 15.048], [6.38, 8.394, 18.791], [7.499, 2.301, 18.173], [1.792, 9.623, 17.57], [5.898, 6.64, 14.283], [6.588, 0.505, 18.662], [8.722, 7.995, 17.992], [7.584, 9.646, 17.799], [4.936, 7.84, 12.157], [3.075, 4.06, 14.656], [6.73, 3.944, 14.687], [1.468, 9.274, 15.789], [0.31, 3.187, 13.27], [6.7, 7.736, 15.588], [4.808, 1.595, 16.084], [0.06, 1.324, 13.639], [4.276, 3.356, 15.883], [0.642, 9.486, 18.969], [9.788, 4.77, 13.764]]}, "structure_after_r2SCAN": {"cell_angstrom": [10.5, 10.5, 29.0], "elements": "Si O O O O Si O Si O O O O O O O O Si O O O O Si Si O Si Si Si Si O O O O O O O O O Si O O O Si Si O O O Si O Si Si Si Si O O Si O O O O O O O Si Si O O Si Si O Si O O Hf O O O Hf O O Hf O Hf Hf Hf O O O Hf Hf Hf O O O O O O O O O O O Hf O Hf Hf O O O Hf Hf O Hf O Hf O O O O O Hf Hf O O O O O Hf O O O O Hf Hf O Hf O O O O O O O Hf Hf O Sc O Sc Ga O O O Ga O Ga O O Ga Ga Ga O O O O", "tags": "11111001100110100000000001110111011111111100100110011011011010110000000121211111112121121212121212212222112111111121222221222111221221112222122211111111111111111111", "positions_angstrom": [[2.912, 0.532, 11.231], [2.745, 7.402, 11.255], [1.927, 0.867, 17.043], [9.892, 7.096, 12.137], [4.247, 0.242, 10.442], [8.188, 0.898, 6.94], [1.486, 5.811, 5.291], [4.107, 3.466, 11.667], [8.162, 1.458, 14.007], [5.612, 6.841, 7.287], [10.018, 4.666, 8.55], [8.174, 3.512, 10.438], [3.018, 7.749, 13.86], [2.063, 1.444, 7.911], [8.779, 8.95, 10.516], [3.98, 1.221, 5.962], [5.26, 0.381, 6.533], [0.76, 6.857, 7.606], [5.217, 0.581, 8.133], [10.128, 4.132, 6.044], [8.543, 2.496, 7.266], [6.962, 6.324, 8.086], [1.515, 7.2, 6.2], [6.756, 0.891, 6.128], [4.861, 9.972, 9.242], [2.296, 5.856, 11.149], [9.498, 2.47, 10.626], [9.254, 0.731, 13.045], [9.312, 0.175, 5.965], [3.383, 4.706, 10.885], [6.665, 5.505, 11.896], [1.491, 5.496, 12.53], [3.102, 7.544, 6.414], [9.324, 9.614, 13.012], [3.125, 2.098, 11.669], [1.717, 2.984, 14.594], [6.265, 9.391, 9.838], [7.778, 2.557, 15.146], [1.657, 0.217, 10.238], [10.242, 1.695, 9.336], [6.547, 5.397, 9.371], [3.474, 8.255, 12.431], [1.259, 4.335, 6.004], [4.125, 8.691, 8.548], [1.321, 5.82, 9.905], [7.865, 5.227, 7.22], [2.407, 1.551, 6.28], [7.506, 7.874, 12.655], [6.257, 6.859, 12.708], [0.943, 5.465, 8.427], [9.067, 4.085, 7.299], [7.748, 9.152, 9.266], [5.558, 3.343, 10.913], [0.387, 9.993, 7.83], [8.887, 8.395, 12.037], [6.846, 1.74, 16.259], [1.448, 0.438, 5.584], [8.926, 1.249, 11.546], [4.261, 3.946, 13.179], [7.754, 7.709, 8.519], [0.147, 3.23, 11.472], [8.077, 10.421, 8.285], [6.787, 4.411, 10.656], [0.103, 6.07, 13.163], [0.643, 8.482, 5.647], [5.111, 9.277, 6.208], [0.287, 9.986, 6.207], [4.492, 8.036, 7.092], [2.027, 2.975, 5.547], [0.948, 0.635, 8.831], [1.867, 4.512, 7.507], [9.097, 3.147, 15.91], [8.749, 9.538, 22.178], [9.15, 4.859, 17.916], [4.868, 9.531, 23.665], [9.191, 2.557, 19.817], [10.191, 0.628, 19.527], [1.031, 5.889, 16.743], [7.216, 9.266, 16.077], [2.362, 5.731, 18.329], [2.95, 9.844, 12.37], [7.516, 6.268, 18.248], [0.914, 0.777, 23.276], [4.89, 7.712, 19.517], [7.634, 0.789, 21.895], [8.858, 6.091, 20.064], [0.357, 6.795, 14.579], [6.166, 0.784, 23.289], [9.749, 5.128, 15.947], [3.506, 6.022, 22.184], [4.121, 9.544, 19.944], [2.059, 9.524, 23.703], [6.146, 5.961, 19.733], [4.868, 6.026, 23.666], [3.632, 6.077, 19.99], [2.061, 6.022, 23.703], [1.412, 1.513, 19.574], [7.314, 6.038, 23.717], [2.064, 2.523, 23.702], [8.145, 6.223, 15.979], [4.918, 4.282, 21.701], [0.917, 7.775, 23.28], [4.915, 0.779, 21.704], [0.916, 4.274, 23.279], [2.596, 2.358, 18.336], [9.048, 9.505, 20.148], [4.872, 2.534, 23.658], [5.832, 6.68, 16.96], [5.658, 4.894, 15.875], [10.115, 7.832, 19.584], [3.81, 2.503, 20.053], [5.19, 0.849, 19.617], [3.734, 4.246, 18.128], [10.154, 4.431, 19.562], [10.161, 0.789, 21.692], [9.114, 0.571, 17.86], [10.166, 7.783, 21.696], [4.919, 7.774, 21.706], [10.119, 9.538, 23.65], [6.165, 4.284, 23.291], [8.752, 6.038, 22.184], [6.377, 2.589, 19.7], [7.637, 7.786, 21.899], [7.314, 2.535, 23.711], [7.311, 9.535, 23.708], [6.51, 4.309, 17.703], [5.208, 4.204, 19.507], [3.53, 5.584, 15.534], [2.388, 0.774, 21.888], [10.12, 6.032, 23.657], [1.249, 3.914, 18.474], [8.75, 2.538, 22.18], [3.504, 9.525, 22.186], [3.865, 0.635, 14.942], [2.158, 7.203, 15.512], [2.96, 7.718, 17.703], [10.163, 4.286, 21.695], [2.392, 7.773, 21.894], [7.636, 4.291, 21.9], [2.388, 4.274, 21.889], [4.372, 1.27, 17.834], [10.122, 2.534, 23.652], [6.167, 7.782, 23.293], [3.504, 2.526, 22.181], [0.884, 6.199, 19.594], [1.978, 0.628, 15.018], [6.629, 8.24, 18.832], [7.716, 2.151, 18.179], [2.008, 9.502, 17.562], [6.034, 6.549, 14.307], [6.811, 0.354, 18.677], [8.96, 7.848, 17.984], [7.812, 9.503, 17.812], [5.032, 7.815, 12.207], [3.236, 3.941, 14.661], [6.9, 3.829, 14.699], [1.659, 9.148, 15.792], [0.459, 3.095, 13.25], [6.852, 7.611, 15.628], [4.995, 1.455, 16.067], [0.226, 1.227, 13.569], [4.457, 3.22, 15.858], [0.857, 9.346, 18.96], [9.924, 4.672, 13.765]]}, "run_times": ["melt and quench of 2 cells with the learned potential PET-MAD, 64 runs (164 atoms): 2,055 to 5,384 s each on 4 vCPUs (AMD EPYC, Intel Xeon).", "r²SCAN relaxation, 128 runs (164 atoms): 103 to 858 s each on 16 vCPUs (AMD EPYC, Intel Xeon).", "HSE06 single point, 4 runs (164 atoms): 388 to 704 s each on 16 vCPUs (AMD EPYC, Intel Xeon)."]}